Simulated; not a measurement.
{"material": "amorphous Si₈₂Al₁₀Ba₈ oxynitride with 69% N", "family": "silicate glasses and oxynitrides", "design": {"base": "Si", "second": "Ba", "second_percent": 8, "third": "Al", "third_percent": 10, "fourth": null, "fourth_percent": 0, "nitrogen": 69}, "nominal_atomic_percent": {"Al": 4.18, "Ba": 3.35, "N": 40.13, "O": 18.03, "Si": 34.3}, "method": "One cell of this glass, which learned potentials quenched from the melt and DFT then relaxed. One cell's values scatter about the glass's. Springs kept the hot anions from pairing. So fast a quench leaves more disorder than a real glass has, and the composition may really crystallise or unmix. VASP then calculated the cells in r²SCAN+rVV10 at one k-point, without spin. A cell counts as relaxed if no force is over 0.15 eV/Å. A learned potential proposes how the ions follow a strain or a field, and directions in which it slides are pinned. That can leave one cell's modulus a fifth too high. The moduli are Voigt's averages, an upper bound. Neighbours are counted within 1.32 times the cation's usual distance to its three nearest anions, and their means are over the cations. The mean bond length averages each kind of bond's median. The formation energy is from the elements' crystals and molecules, whose runs had their own cutoff and k-meshes, with no correction. The electrons' responses are plain r²SCAN's. The spectrum is of independent electrons on a finer mesh, with the empty bands raised by HSE06's shift. Tauc's line is fitted where α is 30,000 to 200,000 per cm, and no gap is given where it ends well below the cells' lowest transitions. The index is at 633 nm, from ε∞ in a finite field, with that spectrum's dispersion.", "check_against_measurements": {"summary": "Against measurements on dense films and bulk glasses of oxides and oxynitrides, this method's mean error, and its root-mean-square error in a change, were: density 1% low and 5% (45 cases); Young's modulus 18% low and 21% (29 cases); index 1% high and 3% (34 cases); dielectric constant κ 3% low and 37% (76 cases); Tauc gap 13% low and 23% (31 cases, and 1 with no value). Over amorphous materials of all sorts, they were 1% high and 2% for 50 bond lengths, and 1% high and 13% for 53 coordination numbers. No formation energy or thermal conductivity was compared.", "properties": {"density": {"bar": "met", "least_change_taken_as_resolved": "12%"}, "Young's modulus": {"bar": "missed, with an error in a change of 21% (23% among films), against a bar of 11% and 64% for predicting no change", "least_change_taken_as_resolved": "26%"}, "refractive index": {"bar": "missed, with an error in a change of 4.1% among films, against a bar of 3.5% and 19% for predicting no change", "least_change_taken_as_resolved": "7%"}, "dielectric constant κ": {"bar": "missed, with an error in a change of 37% (45% among films), against a bar of 15% and 90% for predicting no change", "least_change_taken_as_resolved": "45%"}, "Tauc gap": {"bar": "missed, with an error in a change of 23%, against a bar of 9% and 39% for predicting no change", "least_change_taken_as_resolved": "26%"}, "mean bond length": {"bar": "missed, with an error in a change of 2.7% among films, against a bar of 2% and 22% for predicting no change", "least_change_taken_as_resolved": "4%"}, "mean coordination number": {"bar": "missed, with an error in a change of 13% (15% among films), against a bar of 10% and 69% for predicting no change", "least_change_taken_as_resolved": "17%"}}}, "atoms_in_the_cell": {"Al": 4, "Ba": 4, "N": 40, "O": 18, "Si": 34}, "density_g_per_cm3": 3.153, "youngs_modulus_gpa": 147.279, "mean_coordination": 4.238, "mean_bond_length_angstrom": 1.903, "formation_energy_ev_per_atom": -1.689, "static_dielectric_constant": 7.883, "refractive_index": 1.856, "tauc_gap_ev": 4.597, "bulk_modulus_gpa": 108.04, "shear_modulus_gpa": 57.856, "electronic_dielectric_constant": 3.356, "hse06_gap_between_levels_at_gamma_ev": 3.944, "failures": [], "structure_from_the_learned_potential": {"cubic_cell_side_angstrom": 10.902, "positions_angstrom": {"Al": [[1.146, 3.451, 4.922], [9.38, 4.882, 4.496], [8.988, 10.169, 9.424], [6.152, 0.788, 3.432]], "Ba": [[6.775, 1.839, 7.85], [3.0, 0.207, 6.262], [0.86, 8.213, 9.732], [4.939, 7.155, 8.0]], "N": [[6.49, 2.277, 4.73], [10.383, 0.474, 10.05], [9.195, 10.127, 7.582], [3.215, 10.541, 0.87], [7.812, 3.487, 9.911], [5.717, 9.041, 0.114], [0.298, 5.175, 10.688], [4.943, 6.747, 1.562], [2.384, 3.982, 9.388], [2.861, 4.686, 1.237], [7.541, 7.657, 7.781], [10.616, 10.502, 5.032], [9.668, 2.326, 1.125], [3.862, 8.928, 2.602], [3.244, 5.229, 7.009], [10.518, 4.12, 5.78], [10.475, 3.187, 8.57], [8.98, 8.322, 10.05], [7.529, 7.506, 1.667], [8.0, 0.685, 3.487], [2.194, 4.62, 4.017], [0.394, 2.192, 3.682], [10.849, 4.649, 2.418], [2.669, 6.461, 9.675], [6.865, 1.519, 0.604], [10.453, 10.897, 2.28], [5.731, 4.159, 0.637], [4.229, 2.508, 7.843], [2.068, 1.282, 9.385], [8.842, 8.92, 3.526], [10.174, 7.293, 1.394], [6.82, 6.386, 10.205], [4.532, 3.886, 5.331], [0.223, 1.245, 7.232], [8.767, 3.399, 3.629], [6.13, 8.034, 3.975], [8.386, 9.997, 1.069], [4.038, 2.056, 10.789], [8.962, 1.781, 6.067], [4.93, 4.687, 3.155]], "O": [[0.662, 5.696, 8.1], [4.636, 8.963, 6.286], [3.809, 6.75, 4.279], [1.681, 6.638, 2.252], [5.856, 10.656, 1.88], [8.457, 6.303, 4.08], [1.251, 9.006, 1.61], [7.241, 9.56, 5.893], [1.318, 1.418, 0.998], [9.168, 5.751, 9.003], [5.123, 2.163, 2.568], [5.251, 10.668, 4.534], [8.564, 5.064, 0.927], [7.34, 10.757, 9.67], [9.565, 8.121, 5.99], [2.265, 2.735, 6.074], [1.964, 10.771, 3.52], [0.417, 8.068, 3.968]], "Si": [[3.575, 3.586, 6.683], [10.114, 5.538, 1.081], [3.306, 2.577, 9.235], [0.56, 7.756, 2.387], [4.579, 5.072, 1.562], [4.686, 7.534, 3.147], [0.38, 1.558, 8.923], [6.9, 10.588, 0.371], [8.315, 8.793, 6.874], [8.224, 2.457, 0.225], [8.149, 2.062, 4.497], [10.652, 0.928, 0.816], [10.132, 3.047, 2.69], [10.095, 8.874, 4.677], [5.412, 2.455, 0.878], [4.66, 9.701, 1.28], [10.243, 2.82, 6.844], [8.841, 10.423, 2.668], [7.22, 4.794, 10.812], [2.287, 5.388, 8.334], [5.398, 3.287, 3.996], [5.779, 9.275, 5.204], [2.132, 5.121, 10.642], [6.199, 7.431, 0.607], [10.536, 4.86, 9.085], [2.652, 1.05, 0.122], [8.16, 7.052, 9.177], [8.817, 8.287, 0.855], [3.765, 5.116, 4.407], [7.713, 7.598, 3.389], [0.415, 0.509, 3.663], [2.478, 9.842, 2.271], [9.904, 0.325, 6.474], [1.689, 5.033, 2.506]]}}, "structure_relaxed_by_dft": {"cubic_cell_side_angstrom": 10.902, "positions_angstrom": {"Al": [[1.134, 3.456, 4.928], [9.351, 4.888, 4.538], [8.983, 10.163, 9.427], [6.149, 0.79, 3.422]], "Ba": [[6.765, 1.733, 7.843], [3.021, 0.214, 6.183], [0.885, 8.191, 9.854], [4.985, 7.097, 7.971]], "N": [[6.477, 2.271, 4.725], [10.341, 0.512, 10.058], [9.193, 10.137, 7.586], [3.204, 10.541, 0.88], [7.807, 3.484, 9.902], [5.712, 9.043, 0.12], [0.31, 5.204, 10.677], [4.945, 6.745, 1.573], [2.389, 3.972, 9.377], [2.863, 4.683, 1.233], [7.557, 7.658, 7.777], [10.605, 10.517, 5.026], [9.65, 2.333, 1.143], [3.86, 8.926, 2.613], [3.243, 5.215, 6.991], [10.51, 4.131, 5.794], [10.483, 3.204, 8.579], [8.99, 8.318, 10.057], [7.522, 7.515, 1.665], [7.998, 0.692, 3.472], [2.18, 4.618, 4.017], [0.385, 2.207, 3.682], [10.851, 4.646, 2.407], [2.714, 6.448, 9.665], [6.862, 1.502, 0.561], [10.456, 10.902, 2.274], [5.741, 4.161, 0.635], [4.232, 2.494, 7.836], [2.056, 1.272, 9.39], [8.852, 8.917, 3.512], [10.176, 7.292, 1.412], [6.829, 6.389, 10.195], [4.534, 3.873, 5.328], [0.211, 1.258, 7.238], [8.746, 3.417, 3.64], [6.129, 8.036, 3.988], [8.385, 9.996, 1.067], [4.031, 2.049, 10.788], [8.957, 1.785, 6.062], [4.905, 4.681, 3.154]], "O": [[0.682, 5.706, 8.091], [4.663, 8.985, 6.325], [3.808, 6.746, 4.292], [1.683, 6.63, 2.248], [5.85, 10.663, 1.883], [8.448, 6.311, 4.092], [1.245, 9.008, 1.636], [7.25, 9.579, 5.894], [1.314, 1.441, 0.994], [9.17, 5.749, 8.98], [5.144, 2.166, 2.549], [5.248, 10.668, 4.528], [8.576, 5.077, 0.912], [7.324, 10.716, 9.66], [9.565, 8.132, 5.988], [2.26, 2.728, 6.062], [1.964, 10.79, 3.524], [0.429, 8.068, 3.989]], "Si": [[3.576, 3.57, 6.676], [10.125, 5.542, 1.079], [3.302, 2.558, 9.227], [0.561, 7.746, 2.407], [4.579, 5.069, 1.555], [4.686, 7.528, 3.156], [0.368, 1.578, 8.926], [6.899, 10.574, 0.375], [8.324, 8.805, 6.877], [8.233, 2.433, 0.191], [8.137, 2.061, 4.495], [10.645, 0.949, 0.825], [10.113, 3.061, 2.7], [10.094, 8.884, 4.674], [5.421, 2.453, 0.854], [4.654, 9.7, 1.286], [10.227, 2.828, 6.854], [8.844, 10.426, 2.664], [7.234, 4.793, 10.803], [2.301, 5.386, 8.324], [5.393, 3.286, 3.988], [5.79, 9.281, 5.209], [2.148, 5.112, 10.635], [6.193, 7.425, 0.602], [10.549, 4.877, 9.077], [2.645, 1.05, 0.125], [8.175, 7.054, 9.178], [8.818, 8.289, 0.863], [3.749, 5.108, 4.418], [7.713, 7.603, 3.383], [0.403, 0.525, 3.66], [2.479, 9.844, 2.287], [9.899, 0.335, 6.476], [1.688, 5.017, 2.5]]}}, "run_times": ["melt and quench on the learned potential PET-MAD-S 1.6 (with VASP's single points, to correct its pressure), 6 runs (98 to 103 atoms): 3,050 to 6,677 s each on 4 vCPUs (AMD EPYC, Intel Xeon).", "r²SCAN+rVV10 relaxation in VASP, 6 runs (98 to 103 atoms): 226 to 861 s each on 16 vCPUs (AMD EPYC, Intel Xeon).", "r²SCAN response to a field in VASP, 4 runs (98 to 101 atoms): 747 to 1,292 s each on 16 vCPUs (AMD EPYC, Intel Xeon).", "r²SCAN+rVV10 force constants in VASP, 4 runs (98 to 101 atoms): 564 to 729 s each on 16 vCPUs (AMD EPYC).", "r²SCAN+rVV10 elastic constants in VASP, 6 runs (98 to 103 atoms): 491 to 1,199 s each on 16 vCPUs (AMD EPYC, Intel Xeon).", "HSE06 levels in VASP, 4 runs (98 to 101 atoms): 118 to 219 s each on 16 vCPUs (AMD EPYC).", "r²SCAN optical spectrum in VASP, 4 runs (98 to 101 atoms): 567 to 620 s each on 16 vCPUs (AMD EPYC)."]}